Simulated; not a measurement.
{"material": "amorphous La₅₉Ta₃₁Zr₅Te₅ oxide", "nominal_atomic_percent": {"La": 20.63, "O": 65.03, "Ta": 10.84, "Te": 1.75, "Zr": 1.75}, "how_its_cells_were_made": "The learned potential PET-MAD-S 1.6 cooled 6 melts of about 102 atoms (starting temperature 4100 to 4500 K) at 90 to 99 K/ps, with its pressure corrected to DFT's, to 45% of their starting temperature, and then to 300 K in a few ps. VASP, in r²SCAN+rVV10 without spin, then relaxed each glass's atoms and volume at 0 K. Springs kept the hot anions from pairing. So fast a quench leaves more disorder than a real glass has, and the composition may really crystallise or unmix.", "cells": 6, "density": {"method": "The volume that VASP's r²SCAN+rVV10 gave after the learned potential's quench.", "known_error": "It was 4% from the measured density (root mean square) in 45 oxide glasses and dense films.", "g_per_cm3": 6.82}, "thermal_conductivity": {"method": "Calculated by the harmonic theory of Allen and Feldman, in r²SCAN+rVV10 without spin, by our plane-wave PAW DFT code. That relaxed each cell's atoms again at its volume, to 0.003 eV/Å, and found its force constants by perturbation theory, at 500 eV and Γ. They were interpolated to 4×4×4 wavevectors, with the long-ranged forces of the Born charges. A mode's diffusivity sums its couplings to the others by the heat flux, and we gave that sum's delta function a Gaussian's standard deviation of 0.87 to 0.93 meV, which is four spacings of the lower half of the modes. The modes have Bose–Einstein statistics, and the structure is frozen at every temperature. Anharmonicity, the long free paths of sound waves, any electrons' heat and a film's interfaces are left out.", "known_error": "It usually reads low, and it failed its check on films. For about 55 bulk oxide glasses at room temperature, it gave a median 0.8 of the measured value, and 0.65 to 1.1 for eight in ten. About a quarter of those were measured as diffusivities, which we multiplied by our own heat capacities. For 19 oxide and nitride films the median was 0.8 too, but that range was 0.5 to 1.6, and it predicted the changes between one laboratory's films no better than assuming none. In–Zn and In–Ga–Zn oxides read 0.45 to 0.75, and no oxide of Hf or Zr could be checked. Other temperatures are nearly unchecked, and the cold values can be much lower still, as Si₃N₄'s was at 100 K.", "numerical_tests": "In tests on three to fourteen oxide cells each, other k-points, a higher cutoff or HSE06 moved the value at 300 K by under 2%. Twice the atoms moved Al₂O₃'s by 2%, and SiO₂'s by −1 ± 8%. VASP's force constants, with our own sum, agreed within 3% in two cells.", "cautions": ["Some of these results are doubtful; see the notes after them."], "at_300_k_w_per_m_k": 0.687, "its_standard_error_over_the_cells": 0.02, "by_cell_at_300_k_w_per_m_k": {"1": 0.651, "2": 0.752, "3": 0.71, "4": 0.639, "5": 0.677, "6": 0.696}, "thermal_diffusivity_at_300_k_mm2_per_s": 0.316, "by_temperature_w_per_m_k": {"100 K": 0.382, "150 K": 0.503, "200 K": 0.587, "250 K": 0.646, "300 K": 0.687, "400 K": 0.738, "500 K": 0.765, "600 K": 0.781}, "notes_on_the_results": {"cautions": ["In cells 2 and 5, some interpolated modes away from Γ are imaginary, and are left out."]}}, "minimum_thermal_conductivity": {"method": "Cahill and Pohl's formula, for comparison, with the speeds of sound from Voigt's averages of VASP's r²SCAN+rVV10 elastic constants. For those a learned potential proposed how the ions follow a strain.", "known_error": "For about 75 oxides and nitrides, the value at 300 K was a median 1.0 times the measured one, and 0.7 to 1.6 for eight in ten. Such cells' Young's moduli average about a fifth under the measured ones, so the speeds are probably a tenth low.", "longitudinal_and_transverse_speeds_km_per_s": [4.31, 2.19], "at_300_k_w_per_m_k": 0.73, "at_high_temperature_w_per_m_k": 0.79}, "thermodynamics": {"method": "Our harmonic sums over the same r²SCAN+rVV10 modes of our DFT code, at constant volume.", "known_error": "They weren't checked against measurements. They leave out anharmonicity, expansion, the glass transition and the configurational entropy.", "heat_capacity_j_per_g_k": {"100 K": 0.155, "150 K": 0.218, "200 K": 0.263, "250 K": 0.296, "300 K": 0.319, "400 K": 0.348, "500 K": 0.364, "600 K": 0.374}, "vibrational_entropy_at_300_k_j_per_k_and_mole_of_atoms": 23.7, "zero_point_energy_mev_per_atom": 59.3}, "vibrations": {"method": "Our sums over the same harmonic r²SCAN+rVV10 modes and Allen–Feldman diffusivities of our DFT code, with the cells pooled. A participation ratio is 1 where all atoms share a mode's energy equally.", "known_error": "They weren't checked against measurements. In four cells of various glasses, VASP's wavenumbers agreed within about 5 cm⁻¹ (root mean square). So small a cell describes the lowest band poorly, and overstates a localised mode's participation ratio.", "columns": ["per cent of the modes", "their mean diffusivity in mm²/s", "per cent of the conductivity at 300 K", "their mean participation ratio at Γ", "per cent of the infrared intensity at Γ, by the Born charges of every cell"], "by_wavenumber_per_cm": {"0 to 50": [3.1, 0.698, 8.5, 0.21, 0.4], "50 to 100": [11.1, 0.433, 18.8, 0.27, 1.7], "100 to 150": [12.0, 0.353, 16.4, 0.31, 4.2], "150 to 200": [10.6, 0.275, 10.9, 0.37, 6.5], "200 to 250": [8.6, 0.226, 7.0, 0.39, 7.4], "250 to 300": [8.3, 0.243, 6.9, 0.34, 15.4], "300 to 350": [7.9, 0.283, 7.3, 0.34, 16.2], "350 to 400": [7.0, 0.289, 6.2, 0.31, 9.0], "400 to 450": [5.9, 0.281, 4.7, 0.29, 5.4], "450 to 500": [4.8, 0.27, 3.4, 0.25, 5.3], "500 to 550": [4.4, 0.268, 2.8, 0.21, 7.1], "550 to 600": [4.0, 0.295, 2.6, 0.2, 6.9], "600 to 650": [3.3, 0.304, 2.0, 0.19, 5.5], "650 to 700": [2.6, 0.301, 1.4, 0.17, 4.1], "700 to 750": [2.4, 0.222, 0.8, 0.15, 2.2], "750 to 800": [1.6, 0.072, 0.2, 0.09, 1.1], "800 to 850": [1.9, 0.042, 0.1, 0.07, 1.1], "850 to 900": [0.5, 0.009, 0.0, 0.04, 0.3]}}, "dielectric_response": {"method": "Perturbation theory in r²SCAN+rVV10 by our DFT code, on a shifted 2×2×2 mesh, with the ions' part from the harmonic modes at Γ. One soft mode can dominate that part in a cell, so these are medians over every cell.", "known_error": "These weren't themselves checked against measurements. In 356 oxide cells both constants were a median 2% above those of a method in VASP, whose static constant erred by about 25% against measured oxides. That one was 1.6 to 1.8 times too high for five of nine films with much La or Zr, and only 0.4 to 0.6 of the four highest measured constants, those of Nb₂O₅, SrTa₂O₆, LaLuO₃ and a bismuth borate.", "electronic_dielectric_constant": 4.27, "static_dielectric_constant": 24.3, "mean_born_charges_e": {"La": 4.23, "O": -2.5, "Ta": 5.54, "Te": 3.88, "Zr": 4.98}}, "run_times": ["r²SCAN+rVV10 relaxation, perturbation theory with a field and Allen–Feldman sums in our DFT code, 6 runs (100 to 103 atoms): 699 to 807 s each on 16 vCPUs (AMD EPYC)."]}